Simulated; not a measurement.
{"formula": "K6Si2OS6", "space_group": "P2_1/c", "property": "surface energy and band edges", "of": {"face": "(1 0 0)", "termination": "half a plane of K, with S at 1.32 Å beneath it as cut"}, "method": {"name": "r²SCAN+rVV10 on a slab", "program": "dft"}, "notes": ["The cut leaves half of one plane on each side, and a face that ends in a whole plane can have very different values.", "The cut breaks 16.6 K–S (3.09 to 3.56 Å) bonds per nm², for the two new faces together.", "The slab is bare and stoichiometric. A learned potential (PET-OMat) chose its cut and starting positions, from which r²SCAN+rVV10 relaxed it, with its middle held.", "The remaining notes are on the crystal's structure and ground state.", "The gap in r²SCAN+rVV10 is typically 20 to 30% too narrow, by our tests."], "caution": "Some of these results are doubtful; see the notes after them.", "values": {"surface_energy_J_per_m2": null, "ionisation_energy_eV": null, "electron_affinity_eV": null}, "structure": {"cell": {"a": 8.623, "b": 11.625, "c": 8.285, "beta": 111.44}, "sites": [["K", "4e", 0.0494, 0.2195, 0.6916], ["K", "4e", 0.2692, 0.5629, 0.2821], ["K", "4e", 0.4954, 0.1707, 0.4892], ["Si", "4e", 0.1851, 0.5106, 0.6508], ["O", "2a", 0, 0, 0], ["S", "4e", 0.1623, 0.0237, 0.3925], ["S", "4e", 0.259, 0.682, 0.6312], ["S", "4e", 0.3313, 0.1161, 0.0885]], "relaxed_in": "r²SCAN+rVV10", "starting_structure": "a calculated one from the Materials Project", "slab": {"atoms": 90, "thickness_A": 24.1, "surface_cell": {"a": 8.28, "b": 11.62, "gamma": 90.0}}}, "ground_state": {"method": "r²SCAN+rVV10", "program": "dft", "energy_above_hull_meV_per_atom": 0, "magnetic_order": "none"}, "notes_on_the_results": {"notes": ["More than 3.5 Å below the face, neighbouring atoms move 0.5 Å against each other as the slab relaxes, so it may no longer be a piece of this crystal. So its figures are unreliable, and none is given as a value."], "on_the_method": {"known_error": "None applies, since it gives no value."}}, "run_times": {"this_property": ["The learned potential PET-OMat, first guess at the structure, which DFT may not use (30 atoms): 13 s on 4 vCPUs (AMD EPYC).", "The learned potential PET-OMat, screening and relaxations of candidate slabs, 3 runs (at most 128 atoms): from 3.4 min (1 face) to 16 min (14 faces) on 16 vCPUs, summing to 24 min.", "r²SCAN+rVV10 relaxation in a fixed cell, 10 runs (4 k-points, cell with vacuum): from 17 s (30 atoms, 6 steps) to 1.8 min (90 atoms, 9 steps) on 16 vCPUs (AMD EPYC), summing to 10 min.", "r²SCAN+rVV10 single point, 14 runs: from 9 s (30 atoms, 18 k-points) to 54 s (90 atoms, 6 k-points, cell with vacuum) on 16 vCPUs (AMD EPYC), summing to 6.9 min.", "r²SCAN+rVV10 single point (30 atoms, 4 k-points, cell with vacuum): 33 s on 4 vCPUs (AMD EPYC).", "r²SCAN+rVV10 single point with band energies, 6 runs: from 7 s (30 atoms, 12 k-points, bands at 1 k-point) to 2.2 min (90 atoms, 6 k-points, bands at 14 k-points, cell with vacuum) on 16 vCPUs (AMD EPYC), summing to 8.2 min.", "r²SCAN+rVV10 single point with band energies (30 atoms, 8 k-points, bands at 1 k-point): 25 s on 4 vCPUs (AMD EPYC).", "HSE06 single point (30 atoms, 8 k-points): 20 s on 32 vCPUs (AMD EPYC).", "HSE06 single point, 2 runs (cell with vacuum): 35 s (30 atoms, 4 k-points) and 92 s (60 atoms, 2 k-points) on 16 vCPUs (AMD EPYC).", "Together these used 14 vCPU-hours.", "These runs were for 5 cuts of its faces together."]}}